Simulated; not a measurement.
{"formula": "BaLa2S4", "space_group": "Pnma", "property": "band gap", "method": {"name": "HSE06, without phonons or spin–orbit coupling, but for the values that name the coupling", "program": "dft", "known_error": "In our tests on 150 semiconductors to which it gave 1 to 4 eV, HSE06 missed the measured gap by 0.3 eV on average, and was up to about 1 eV too narrow in ionic ones."}, "values": {"band_gap_eV": 2.73, "gap_type": "direct", "valence_top_at": "Γ", "conduction_bottom_at": "Γ", "least_direct_gap_eV": 2.73, "band_gap_with_spin_orbit_eV": 2.71}, "structure": {"cell": {"a": 11.976, "b": 4.318, "c": 14.998}, "sites": [["Ba", "4c", 0.236, 0.25, 0.1559], ["La", "4c", 0.3951, 0.25, 0.3995], ["La", "4c", 0.4379, 0.25, 0.8888], ["S", "4c", -0.0037, 0.25, 0.2815], ["S", "4c", 0.1503, 0.25, 0.5085], ["S", "4c", 0.2253, 0.25, 0.8116], ["S", "4c", 0.4406, 0.25, 0.5855]], "relaxed_in": "r²SCAN+rVV10", "starting_structure": "a calculated one from the Alexandria database"}, "ground_state": {"method": "r²SCAN+rVV10", "program": "dft", "energy_above_hull_meV_per_atom": 0, "band_gap_eV": 2.2, "magnetic_order": "none"}, "notes_on_the_results": {"notes": ["The gap with spin–orbit coupling is HSE06's, less the 0.02 eV that the coupling takes from the gap in r²SCAN on this structure."]}, "run_times": {"this_property": ["HSE06 single point with band energies (28 atoms, 12 k-points, bands at 5 k-points): 52 s on 32 vCPUs (AMD EPYC).", "r²SCAN single point (28 atoms, 12 k-points): 35 s on 4 vCPUs (AMD EPYC).", "r²SCAN single point (28 atoms, 60 k-points): 20 s on 16 vCPUs (AMD EPYC).", "r²SCAN single point with band energies (28 atoms, 12 k-points, bands at 45 k-points): 35 s on 16 vCPUs (AMD EPYC).", "r²SCAN single point with band energies (28 atoms, 12 k-points, bands at 4 k-points): 48 s on 4 vCPUs (AMD EPYC).", "r²SCAN+SOC single point with band energies (28 atoms, 12 k-points, with a search for the band edges over many further k-points): 87 s on 16 vCPUs (AMD EPYC).", "Together these used 71 vCPU-minutes.", "Of these, the runs added for a study of the band edges with spin–orbit coupling (methods run: r²SCAN, r²SCAN+SOC) used 43 vCPU-minutes.", "A calculation may also rest on runs that weren't added for it."]}}